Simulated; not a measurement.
{"formula": "C10H12F6O6", "space_group": "P2_1", "property": "orbital make-up of the electronic states", "method": {"name": "r²SCAN+rVV10, with Löwdin's projections of the states", "program": "our DFT code", "known_error": "In our tests on 61 crystals, our DFT code and VASP agreed within 0.05 eV on a centre and 1 point on a share nine times in ten, but another choice of orbitals often changes a share by 10 to 60% of itself, and typically moves a centre by 0.1 eV, or by 0.3 for an early metal's d and 0.7 for a metal's p."}, "notes": ["Our DFT code projects the states on free atoms' orbitals, made orthogonal by Löwdin's method, and our own script averages over energy, so counts and shares are approximate.", "A shell's centre is the mean energy of the middle 80% of its filled states, over all its element's atoms, and its marks are the means around their 10% and 90% points. Its count includes its share of the bonds, so a formally empty shell has one too.", "What a shell has below the lowest energy that is counted, as in the 2s bands of N, O and F, is left out, so its count can be short.", "Energies are from the valence-band top, and states are counted down to −12 eV. A shell may have gaps between its marks, so its centre is a mean and needn't be a level. Weight in a distant band can pull a mark far out, and the centre too.", "The shares of the highest filled and the lowest empty state are means over any states that are degenerate with them. Those within 0.3 eV can differ, since a flatter band nearby can outweigh that state.", "The rest of the states lies in shells that aren't named, such as most elements' outer s, or in no orbital, as between the atoms.", "The remaining notes are on the crystal's structure and ground state.", "In a crystal of molecules, the gap in r²SCAN+rVV10 was typically 35 to 45% narrower than by G₀W₀ in our tests."], "values": {"filled_shells": {"C 2p": {"electrons_per_atom": 2.3, "centre_eV": -4.83, "lower_mark_eV": -8.6, "upper_mark_eV": -1.2}, "H 1s": {"electrons_per_atom": 0.6, "centre_eV": -4.28, "lower_mark_eV": -8.8, "upper_mark_eV": -1.1}, "O 2p": {"electrons_per_atom": 4.6, "centre_eV": -3.14, "lower_mark_eV": -7.5, "upper_mark_eV": -0.3}, "F 2p": {"electrons_per_atom": 5.3, "centre_eV": -4.93, "lower_mark_eV": -8.8, "upper_mark_eV": -3.1}}, "shares_within_0.3_eV_of_the_valence_band_top_percent": {"O 2p": 76, "C 2p": 12, "H 1s": 4, "F 2p": 4, "the rest": 4}, "shares_within_0.3_eV_of_the_conduction_band_bottom_percent": {"C 2p": 54, "O 2p": 34, "H 1s": 6, "F 2p": 1, "the rest": 6}, "shares_of_the_highest_filled_state_percent": {"O 2p": 73, "C 2p": 12, "F 2p": 5, "H 1s": 5, "the rest": 4}, "shares_of_the_lowest_empty_state_percent": {"C 2p": 53, "O 2p": 33, "H 1s": 7, "the rest": 6}}, "structure": {"cell": {"a": 7.149, "b": 4.797, "c": 17.784, "beta": 97}, "sites": [["C", "2a", 0.0411, 0, 0.3518], ["C", "2a", 0.0453, 0.8777, 0.2738], ["C", "2a", 0.0947, 0.4161, 0.8635], ["C", "2a", 0.1245, 0.4627, 0.7818], ["C", "2a", 0.1336, 0.1986, 0.5762], ["C", "2a", 0.1623, 0.0461, 0.069], ["C", "2a", 0.3178, 0.2624, 0.0673], ["C", "2a", 0.3302, 0.1219, 0.5586], ["C", "2a", 0.4093, 0.3378, 0.1472], ["C", "2a", 0.4617, 0.0788, 0.6325], ["H", "2a", 0.0361, 0.2264, 0.35], ["H", "2a", 0.0506, 0.2039, 0.8749], ["H", "2a", 0.0571, 0.6503, 0.2773], ["H", "2a", 0.1601, 0.9336, 0.3916], ["H", "2a", 0.1565, 0.6835, 0.7744], ["H", "2a", 0.1755, 0.9525, 0.2543], ["H", "2a", 0.2195, 0.4699, 0.9024], ["H", "2a", 0.2004, 0.7985, 0.5123], ["H", "2a", 0.2498, 0.3476, 0.7707], ["H", "2a", 0.2521, 0.453, 0.0424], ["H", "2a", 0.3892, 0.2954, 0.5291], ["H", "2a", 0.4811, 0.819, 0.9945], ["O", "2a", -0.0027, 0.0588, 0.5528], ["O", "2a", 0.0551, 0.108, 0.1218], ["O", "2a", 0.1344, 0.4225, 0.6189], ["O", "2a", 0.1449, 0.8479, 0.0267], ["O", "2a", 0.326, 0.8795, 0.5151], ["O", "2a", 0.4558, 0.158, 0.0256], ["F", "2a", 0.2995, 0.5007, 0.1846], ["F", "2a", 0.3796, 0.9213, 0.6822], ["F", "2a", 0.3798, 0.4478, 0.3807], ["F", "2a", 0.4293, 0.9788, 0.857], ["F", "2a", 0.4529, 0.1089, 0.1891], ["F", "2a", 0.4886, 0.8212, 0.3334]], "relaxed_in": "r²SCAN+rVV10", "starting_structure": "a measured one from the Crystallography Open Database"}, "ground_state": {"method": "r²SCAN+rVV10", "program": "our DFT code", "energy_above_hull_meV_per_atom": 236, "magnetic_order": "none"}, "notes_on_the_results": {"notes": ["The remaining notes are on the crystal's structure and ground state.", "Its volume ends 6% smaller than in the measured structure from which it began. The calculation leaves out thermal and zero-point expansion."]}, "run_times": {"this_property": ["Our DFT code, r²SCAN+rVV10 single point with density of states (68 atoms, 72 k-points, 384-point k-mesh for the density of states): 2.6 min on 16 vCPUs (AMD EPYC)."]}}